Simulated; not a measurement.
{"film": "amorphous In–Ga–Zn oxide (In:Ga:Zn = 1:3:6)", "defect": "an oxygen vacancy", "method": "Plane-wave PAW DFT in VASP 6.6.1, with the potentials In_d, Ga_d_GW, Zn, O and H, at 450 eV, in a periodic amorphous cell of about 72 metal atoms, made self-consistent at the one k-point (¼, ¼, ¼). Each run begins with a rough one in PBEsol, which in a charged cell gives a BRMIX warning, as it starts from neutral atoms. Every run is a single point at a structure that r²SCAN relaxed in our DFT code, in a cell that a learned potential had quenched. A defect's structure is a minimum from a search about one site. It needn't be the lowest there, nor its charge the stable one. The cell has one defect for about 100 O, and a uniform background cancels any charge. Its O are matched to the perfect film's by the least movement, which also names any vacant site, and a distance from the defect is from the nearest of that site and its H. The O K edge is the absorption of X-rays by one O's 1s electron, in the dipole approximation, as the mean of three polarisations. The cell is made self-consistent, without spin, with a whole 1s electron or half of one taken from that O and from the cell, in the meta-GGA r²SCAN or LAK. With that density held, the empty levels are found at four special k-points. A line's energy is its level, plus the cost in total energy of the whole hole in the same functional, plus one constant for each method, which puts crystalline ZnO's highest peak at 537.6 eV, the median of seven published spectra, which span 1.1 eV. Lines are Gaussians, 1 eV wide at half height, and there are no vibrations or excitations of a second electron. Everything is for 528 to 548 eV. The edge is where the cross-section first reaches 0.25 Mb, the mean energy is weighted by it, and a peak is a maximum that stands out by 3% of the highest. An initial-state shift is the depth of r²SCAN's 1s level with no hole, less the mean in the perfect cell. For that, the levels of the half of the atoms that lie furthest from the defect are aligned with the perfect cell's. The O is the hydroxyl's, or at a vacancy the one within 4 Å whose level the vacancy changes most, up or down. It's compared with the O at the same site of the perfect film. A film's spectrum would be the mean over all its O. The initial-state shifts aren't corrected for the charged defect's periodic images or background. In, Ga and Zn count as bonded to O within 2.65, 2.35 and 2.5 Å, and to H within 2.45, 2.2 and 2.25, and H to O within 1.3.", "film's_making": "The film is modelled by 8 cubic, periodic and stoichiometric cells of 154 atoms, with no surface and no hydrogen of their own. A learned potential cooled each from a melt, at 10 K/ps from 1,900 to 700 K, at no pressure. r²SCAN relaxed the cells to zero pressure, though a cube keeps a shear stress of about 1 GPa, and aged them: it put a vacancy (neutral, and +2) or a proton at each O, or a hydride beside each metal atom, relaxed, undid that and relaxed again, and kept any form that was over 0.04 eV lower with no O–O or metal–metal bond. A wider search can still find lower ones. A sputtered or ALD film isn't made so, and its structure may differ.", "known_errors": "At three sites in r²SCAN with a whole hole, a 3×3×3 mesh in place of the four k-points changed the cross-section by 1% on average, and moved the edge and peaks by at most 0.1 eV, though a faint peak can come or go. No larger cell was tried, and no second code has repeated a spectrum.", "lab_check": "Six measured peaks of crystalline β-Ga₂O₃, In₂O₃ and Mg(OH)₂ were compared with our nearest ones. On the scale that we had fixed beforehand, from the highest peaks of ZnO and MgO, r²SCAN's with a whole hole were 1.0 eV off on average, or 30% of the peaks' spacing, which misses our bar of 15%. That matched different peaks of MgO, so after seeing the spectra we set the scale here on ZnO alone. On it the miss is 0.5 eV (15%) with a whole hole in either functional, which is no fresh test. Half a hole does as well on the oxides, but gives no separate first peak in the hydroxide. The heights weren't checked, and we found no measured spectrum of a film like these or of a defect.", "series": "O K edges: oxygen vacancies in amorphous In–Ga–Zn oxide (In:Ga:Zn = 1:3:6)", "cell": {"name": "cell 4, site 108, from a later search", "atoms_with_no_defect": "In7 Ga21 Zn42 O84", "side_Å": 12.47, "film's_density_g/cm³": 5.44}, "charge": "+2", "metals_about_the_vacant_site_in_the_perfect_film": "InZn2", "atoms_within_4_Å_of_the_defect_or_described_below,_by_their_numbers_in_this_cell,_xyz_in_Å": "the vacant site: 0.00 0.00 0.00; O 122: -1.48 0.63 0.85; In 0: -1.06 1.63 -0.86; Zn 29: 1.72 1.20 1.00; O 103: 2.66 0.16 -0.26; O 104: 0.58 2.63 0.35; O 107: -1.95 -0.23 -2.15; Zn 57: 2.20 -1.16 -1.64; O 102: 0.54 -1.84 -2.61; Ga 20: -1.29 -1.98 -2.29; Zn 32: -3.25 -0.03 1.02; Zn 65: -1.74 1.41 2.67; O 126: -0.82 1.96 -2.94; O 83: 2.22 1.03 2.77; O 73: -2.34 -2.92 -1.10; O 71: 2.62 -2.82 -0.76", "about_this_form": ["The perfect film here is a lower form of the cell, to which the search for this defect led."], "O": "atom 103", "is": "the most changed O within 4 Å", "neighbours_(and_how_many_O_each_metal_has)": "Zn at 1.90 Å (3 O), Zn at 1.96 Å (4 O), Zn at 1.97 Å (4 O), Zn at 2.00 Å (4 O)", "from_the_defect_Å": 2.68, "in_the_perfect_film": "Zn at 1.90 Å (5 O), Zn at 1.91 Å (4 O), Zn at 1.97 Å (4 O), Zn at 2.02 Å (4 O)", "moved_from_there_Å": 0.13, "initial-state_shift_in_r²SCAN_eV": 0.56, "of_which_the_change_from_the_perfect_film_eV": 0.92, "absorption_in_the_perfect_film": {"cross-section_in_Mb_at_every_0.5_eV_from_528_eV": {"r²SCAN, whole hole": "0.00 0.00 0.00 0.00 0.00 0.01 0.03 0.07 0.15 0.26 0.41 0.68 0.99 1.04 0.86 0.82 0.96 1.10 1.08 0.82 0.70 0.72 0.66 0.56 0.52 0.50 0.49 0.51 0.51 0.47 0.41 0.34 0.31 0.32 0.34 0.41 0.47 0.48 0.44 0.40 0.38", "r²SCAN, half a hole": "0.00 0.00 0.00 0.00 0.01 0.03 0.06 0.11 0.18 0.25 0.38 0.61 0.83 0.85 0.82 0.85 0.99 1.28 1.28 1.02 0.90 0.90 0.81 0.74 0.71 0.66 0.67 0.66 0.63 0.61 0.52 0.42 0.38 0.38 0.42 0.52 0.57 0.54 0.49 0.46 0.45", "LAK, whole hole": "0.00 0.00 0.00 0.00 0.00 0.01 0.04 0.10 0.20 0.33 0.51 0.78 0.97 0.88 0.74 0.83 1.00 1.08 0.96 0.72 0.66 0.70 0.63 0.53 0.50 0.48 0.46 0.48 0.48 0.44 0.39 0.33 0.30 0.32 0.35 0.41 0.47 0.47 0.43 0.38 0.37"}, "peaks_in_eV_(and_Mb)": {"r²SCAN, whole hole": "534.3 (1.07), 536.7 (1.13), 546.3 (0.48)", "r²SCAN, half a hole": "534.3 (0.87), 536.7 (1.34), 546.0 (0.57)", "LAK, whole hole": "534.1 (0.97), 536.5 (1.08), 538.5 (0.70), 546.3 (0.48)"}, "edge_eV": {"r²SCAN, whole hole": 532.46, "r²SCAN, half a hole": 532.52, "LAK, whole hole": 532.2}, "mean_energy_eV": {"r²SCAN, whole hole": 538.9, "r²SCAN, half a hole": 539.23, "LAK, whole hole": 538.81}}, "absorption_with_the_defect": {"cross-section_in_Mb_at_every_0.5_eV_from_528_eV": {"r²SCAN, whole hole": "0.00 0.00 0.00 0.00 0.00 0.00 0.02 0.06 0.15 0.34 0.51 0.67 0.98 1.19 1.14 0.91 0.92 1.00 0.92 0.81 0.68 0.62 0.61 0.53 0.45 0.43 0.45 0.46 0.45 0.44 0.38 0.35 0.37 0.38 0.37 0.36 0.37 0.40 0.45 0.45 0.40", "r²SCAN, half a hole": "0.00 0.00 0.00 0.00 0.00 0.01 0.05 0.12 0.22 0.33 0.40 0.60 0.83 0.98 1.03 1.08 1.17 1.16 1.14 1.02 0.88 0.84 0.80 0.67 0.59 0.59 0.60 0.59 0.58 0.52 0.46 0.45 0.46 0.44 0.42 0.41 0.44 0.50 0.50 0.45 0.44", "LAK, whole hole": "0.00 0.00 0.00 0.00 0.00 0.01 0.04 0.09 0.23 0.46 0.61 0.77 0.95 1.06 0.99 0.83 0.92 0.99 0.88 0.73 0.61 0.59 0.59 0.51 0.44 0.42 0.44 0.44 0.42 0.41 0.36 0.33 0.36 0.37 0.36 0.34 0.36 0.40 0.45 0.43 0.39"}, "peaks_in_eV_(and_Mb)": {"r²SCAN, whole hole": "534.6 (1.21), 536.4 (1.00), 547.2 (0.46)", "r²SCAN, half a hole": "536.1 (1.18), 546.7 (0.52)", "LAK, whole hole": "534.6 (1.06), 536.4 (0.99), 547.1 (0.45)"}, "edge_eV": {"r²SCAN, whole hole": 532.29, "r²SCAN, half a hole": 532.12, "LAK, whole hole": 532.05}, "mean_energy_eV": {"r²SCAN, whole hole": 538.73, "r²SCAN, half a hole": 539.0, "LAK, whole hole": 538.61}}, "change_from_the_perfect_film_eV": {"edge": {"r²SCAN, whole hole": -0.17, "r²SCAN, half a hole": -0.4, "LAK, whole hole": -0.15}, "mean energy": {"r²SCAN, whole hole": -0.17, "r²SCAN, half a hole": -0.23, "LAK, whole hole": -0.2}}, "run_times": ["r²SCAN ground state, with core levels and field gradients, in VASP, 2 runs (153 to 154 atoms): 661 to 873 s each on 16 vCPUs (AMD EPYC).", "r²SCAN single point with a core hole, and its absorption at that density, in VASP, 2 runs (153 to 154 atoms): 1,534 to 2,201 s each on 16 vCPUs (AMD EPYC, Intel Xeon).", "r²SCAN single point with half a core hole, and its absorption at that density, in VASP, 2 runs (153 to 154 atoms): 1,498 to 1,605 s each on 16 vCPUs (Intel Xeon).", "LAK single point with a core hole, and its absorption at that density, in VASP, 2 runs (153 to 154 atoms): 1,736 to 1,907 s each on 16 vCPUs (AMD EPYC, Intel Xeon).", "LAK ground state, with core levels and field gradients, in VASP, 2 runs (153 to 154 atoms): 559 to 696 s each on 16 vCPUs (AMD EPYC, Intel Xeon)."]}